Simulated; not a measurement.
{"formula": "BaSrNb4O12", "space_group": "P4/mmm", "property": "surface energy and band edges", "of": {"face": "(0 0 1)", "termination": "half a plane of SrO2, with Nb2O4 at 1.96 Å beneath it as cut"}, "method": {"name": "r²SCAN on a slab, with HSE06 for the band edges that are marked so", "program": "dft", "known_error": "In our tests on ten faces, ionisation energies were on average 0.4 eV off in HSE06 and 0.8 in r²SCAN, and up to 1.1 and 1.7 too low (MgO), and seven faces' affinities 0.3 and 0.4 eV off on average, and up to 0.9 and 1.2; the surface energy is untested."}, "notes": ["The band edges are the crystal's own, and leave out the face's states in the gap.", "The cut leaves half of one plane on each side, and a face that ends in a whole plane can have very different values.", "The cut breaks 15.8 Sr–O (2.77 to 2.81 Å) and 6.3 Nb–O (1.97 Å) bonds per nm², for the two new faces together.", "The slab is bare and stoichiometric. A learned potential (PET-OMat) chose its cut and starting positions, from which r²SCAN relaxed it, with its middle held. A reconstruction may have been missed.", "The remaining notes are on the crystal's structure and ground state.", "The gap in r²SCAN is typically 20 to 30% too narrow, by our tests."], "caution": "Some of these results are doubtful; see the notes after them.", "structure": {"cell": {"a": 5.622, "c": 7.949}, "sites": [["Ba", "1a", 0, 0, 0], ["Sr", "1d", 0.5, 0.5, 0.5], ["Nb", "4i", 0, 0.5, 0.252], ["O", "2e", 0, 0.5, 0.5], ["O", "2f", 0, 0.5, 0], ["O", "8r", 0.2518, 0.2518, 0.2546]], "relaxed_in": "r²SCAN", "starting_structure": "a calculated one from the Materials Project", "slab": {"atoms": 108, "thickness_A": 23.8, "surface_cell": {"a": 5.62, "b": 11.24, "gamma": 90.0}}}, "values": {"surface_energy_J_per_m2": 0.84, "ionisation_energy_eV": 5.93, "electron_affinity_eV": 4.05, "ionisation_energy_hse06_eV": 6.68, "electron_affinity_hse06_eV": 3.92, "gap_at_face_eV": 1.77, "filled_surface_states_above_valence_top_eV": 0.11, "tensile_surface_stress_averaged_over_directions_N_per_m": 1.2, "outer_atoms_move_out_from_slab_middle_A": {"Sr": -0.11, "O": 0.07}}, "ground_state": {"method": "r²SCAN", "program": "dft", "energy_above_hull_meV_per_atom": 86, "magnetic_order": "none"}, "notes_on_the_results": {"notes": ["The surface energy isn't converged with thickness: a thinner slab gives 0.94 J/m².", "Relaxed in a learned potential, the crystal itself gains a little by distorting, which may have lowered this surface energy by up to 0.05 J/m².", "Another cut of this face gives 0.76 J/m²."]}, "run_times": {"this_property": ["The learned potential PET-OMat, first guess at the structure, which DFT may not use (18 atoms): 10 s on 4 vCPUs (AMD EPYC).", "The learned potential PET-OMat, screening and relaxations of candidate slabs, 4 runs (at most 128 atoms): from 61 s (1 face) to 8.7 min (12 faces) on 16 vCPUs (AMD EPYC), summing to 13 min.", "r²SCAN single point, 16 runs: from 14 s (36 atoms, 12 k-points, cell with vacuum) to 5.0 min (90 atoms, 49 k-points, cell with vacuum) on 16 vCPUs, summing to 16 min.", "r²SCAN single point, 5 runs: from 9 s (18 atoms, 60 k-points) to 52 s (18 atoms, 66 k-points) on 4 vCPUs, summing to 2.5 min.", "r²SCAN relaxation in a fixed cell, 8 runs (cell with vacuum): from 22 s (36 atoms, 9 k-points, 9 steps) to 2.1 min (144 atoms, 4 k-points, 9 steps) on 16 vCPUs, summing to 9.7 min.", "r²SCAN single point with band energies, 4 runs (cell with vacuum): from 72 s (54 atoms, 12 k-points, bands at 22 k-points) to 3.8 min (144 atoms, 6 k-points, bands at 14 k-points) on 16 vCPUs, summing to 9.4 min.", "r²SCAN single point with band energies (18 atoms, 32 k-points, bands at 1 k-point): 15 s on 4 vCPUs (Intel Xeon).", "HSE06 single point, 5 runs: from 18 s (18 atoms, 32 k-points) to 4.7 min (72 atoms, 6 k-points, cell with vacuum) on 16 vCPUs, summing to 13 min.", "Together these used 16 vCPU-hours.", "These runs were for 5 cuts of its faces together."]}}